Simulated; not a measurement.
{"formula": "Ni6CuZn3", "space_group": "P2_1/m", "property": "Bader charges", "method": {"name": "r²SCAN, with Bader's analysis of the density", "program": "our DFT code", "known_error": "In our tests on over 100 crystals, our DFT code's and VASP's mean charges of an element differed by 0.01 e in the median, and by about 0.3 e at most, in perchlorates, where our DFT code's match a calculation with all the electrons."}, "notes": ["Sites are numbered by element in the order of the structure's list, and are given only where an element's atoms differ by 0.05 e or more.", "A Bader charge is not an oxidation state: in a salt it's usually smaller, and in an alloy it also counts how the atoms share the space.", "Our own script averages the atoms' charges, and gives any maximum of the density on a bond between two like atoms of a non-metal or metalloid to those atoms.", "Electrons between the atoms, as in an electride, count as an atom's unless the density has a maximum there.", "The remaining notes are on the crystal's structure and ground state.", "r²SCAN can give a metal moments that are too large, or that the real one lacks, and can choose the wrong order."], "caution": "The crystal's structure or ground state is in some doubt; see the notes after the results.", "structure": {"cell": {"a": 6.706, "b": 4.085, "c": 8.835, "beta": 111.91}, "sites": [["Ni", "2e", 0.0059, 0.25, 0.1761], ["Ni", "2e", 0.0085, 0.25, 0.6706], ["Ni", "2e", 0.2071, 0.25, 0.9665], ["Ni", "2e", 0.4029, 0.25, 0.7719], ["Ni", "2e", 0.6107, 0.25, 0.5729], ["Ni", "2e", 0.8089, 0.25, 0.3684], ["Cu", "2e", 0.6062, 0.25, 0.0698], ["Zn", "2e", 0.2063, 0.25, 0.4754], ["Zn", "2e", 0.4148, 0.25, 0.2726], ["Zn", "2e", 0.8156, 0.25, 0.8766]], "relaxed_in": "r²SCAN", "starting_structure": "a calculated one from the Alexandria database"}, "values": {"mean_charges_e": {"Ni": -0.13, "Cu": -0.02, "Zn": 0.26}, "charges_of_unlike_sites_e": {"Ni1": -0.14, "Ni2": -0.08, "Ni3": -0.13, "Ni4": -0.12, "Ni5": -0.18, "Ni6": -0.1}, "mean_basin_volumes_Å3": {"Ni": 11.4, "Cu": 11.0, "Zn": 10.9}}, "ground_state": {"method": "r²SCAN", "program": "our DFT code", "energy_above_hull_meV_per_atom": 42, "magnetic_order": "antiferromagnetic", "kind_of_order_is_decided_in_this_method": false}, "notes_on_the_results": {"notes": ["The remaining notes are on the crystal's structure and ground state.", "The magnetic order is undecided, since the lowest states are too close to rank with confidence."]}, "run_times": {"this_property": ["Our DFT code, r²SCAN single point with Bader charges (40 atoms, 192 k-points, spin-polarised): 11 min on 16 vCPUs (Intel Xeon)."]}}